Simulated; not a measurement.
{"material": "monolayer HfS₂ on RhTe₂", "family": "contacts to monolayer semiconductors", "design": {"channel": "HfS2", "contact": "RhTe2", "face": null}, "system": "monolayer HfS₂ on RhTe₂", "channel": "HfS₂", "contact": "RhTe₂", "contact_structure": "1T", "contact_face": "(0001)", "method": "One unstrained sheet on a slab of the contact, relaxed in r²SCAN+rVV10 by our DFT code, with 0.1 eV of Gaussian smearing, from a structure that the learned potential PET-MAD had chosen and relaxed. The free sheet's HSE06 band edges, with spin–orbit shifts from r²SCAN in VASP, are placed by the electrostatic potential at the sheet's innermost atoms. The values are the cells' weighted mean.", "check_against_measurements": {"summary": "Against published spectra of 18 monolayers on clean conductors (such as those of Bruix et al.), hole barriers were 0.20 eV off (root mean square, and 0.64 at worst), and the change from one channel to another 0.13 eV off, while three monolayer transistors' electron barriers (Xing et al. and Liu et al.) were 0.16 to 0.63 eV under the calculated ones. The change from one contact to another is much less sure: in those spectra it was 0.23 eV off, no better than predicting no change (0.20), and in devices, mostly of thicker flakes that were calculated as one sheet, it was 0.34 eV off against 0.42, a gain that rests on one laboratory's series, with only 5 of 14 large calculated changes measured at half their size or more. One more measured contact gave no result, as its relaxation didn't settle. A later comparison, with one spectrum each of MoSSe, WSSe, PtTe₂, phosphorene, arsenene and PbI₂ (such as that of Sakano et al.), was worse: their hole barriers were 0.38 eV off (0.73 for phosphorene), and a change of channel 0.41 eV, against 0.73 for predicting none. Beyond those, only the dichalcogenides of Mo and W, PtSe₂, InSe and GaSe were compared. The other properties, the metallic compounds and most of the other contacts weren't.", "properties": {"electron barrier": {"bar": "missed, with an error of 0.23 eV in a change of contact in spectra, against 0.20 for predicting no change, though it met the bar in devices and, over all the spectra, for a change of channel", "least_change_taken_as_resolved": "0.45 eV"}, "hole barrier": {"bar": "missed, with an error of 0.23 eV in a change of contact in spectra, against 0.20 for predicting no change, though it met the bar in devices and, over all the spectra, for a change of channel", "least_change_taken_as_resolved": "0.45 eV"}}, "failed": {"a barrier's change between two contacts, against spectra": "an error in a change of 0.23 eV, against a bar of 0.40 and 0.20 for predicting no change, though it beat that against devices"}}, "limits": "This is an ideal, clean and static contact to an undoped sheet, unlike a metal that is evaporated straight onto one. The free sheet's edges are moved rigidly, which leaves out the contact's screening of the gap and the mixing of their states. Barriers read from transistors can be far lower. Only pure Fe, Co and Ni have spin, and no charge density wave is looked for, though a contact's free top layer can relax into one. The sheet can shift one thin slab's work function by up to about 0.3 eV.", "definitions": "The electron barrier is the sheet's conduction edge less the Fermi level, and the hole barrier the Fermi level less its valence edge. The spacing is between the two facing planes of atoms. The work of separation parts the two without letting either relax.", "free_sheet": {"structure": "1T", "lattice_A": [3.633, 3.633], "ionisation_energy_eV": 6.946, "electron_affinity_eV": 4.893}, "values": {"electron_barrier_eV": 0.348, "hole_barrier_eV": 1.705, "work_function_of_slab_underside_eV": 5.181, "vacuum_level_change_on_adding_sheet_eV": 0.041, "rigid_work_of_separation_J_per_m2": 0.268, "spacing_between_outer_planes_A": 3.357}, "cells": [{"contact_thickness": "2 layers", "contact_strains": [0.0099, 0.0099], "area_A2": 217.21, "weight": 0.781, "values": {"electron_barrier_eV": 0.338, "hole_barrier_eV": 1.715, "work_function_of_slab_underside_eV": 5.193, "vacuum_level_change_on_adding_sheet_eV": 0.015, "rigid_work_of_separation_J_per_m2": 0.271, "spacing_between_outer_planes_A": 3.323}, "largest_force_eV_per_A": 0.026, "structure_from_learned_potential": {"cell_A": [[-1.817, -15.732, 0.0], [12.716, -9.439, 0.0], [0.0, 0.0, 28.21]], "symbols": ["Hf", "S", "S", "Hf", "S", "S", "Hf", "S", "S", "Hf", "S", "S", "Hf", "S", "S", "Hf", "S", "S", "Hf", "S", "S", "Hf", "S", "S", "Hf", "S", "S", "Hf", "S", "S", "Hf", "S", "S", "Hf", "S", "S", "Hf", "S", "S", "Hf", "S", "S", "Hf", "S", "S", "Hf", "S", "S", "Hf", "S", "S", "Hf", "S", "S", "Hf", "S", "S", "Te", "Te", "Te", "Te", "Te", "Te", "Te", "Te", "Te", "Te", "Te", "Te", "Te", "Te", "Te", "Te", "Rh", "Rh", "Rh", "Rh", "Rh", "Rh", "Rh", "Rh", "Rh", "Rh", "Rh", "Rh", "Rh", "Rh", "Rh", "Rh", "Te", "Te", "Te", "Te", "Te", "Te", "Te", "Te", "Te", "Te", "Te", "Te", "Te", "Te", "Te", "Te", "Te", "Te", "Te", "Te", "Te", "Te", "Te", "Te", "Te", "Te", "Te", "Te", "Te", "Te", "Te", "Te", "Rh", "Rh", "Rh", "Rh", "Rh", "Rh", "Rh", "Rh", "Rh", "Rh", "Rh", "Rh", "Rh", "Rh", "Rh", "Rh", "Te", "Te", "Te", "Te", "Te", "Te", "Te", "Te", "Te", "Te", "Te", "Te", "Te", "Te", "Te", "Te"], "positions_A": [[14.3, -43.83, 19.793], [14.305, -41.723, 21.209], [16.113, -42.791, 18.338], [12.484, -40.678, 19.781], [12.484, -38.581, 21.205], [14.304, -39.635, 18.322], [10.662, -37.539, 19.777], [10.668, -35.441, 21.21], [12.473, -36.493, 18.329], [19.744, -46.974, 19.774], [19.74, -44.876, 21.209], [21.557, -45.917, 18.348], [17.932, -43.829, 19.771], [17.935, -41.727, 21.196], [19.757, -42.778, 18.331], [16.117, -40.682, 19.77], [16.108, -38.583, 21.205], [17.925, -39.625, 18.323], [14.296, -37.535, 19.769], [14.299, -35.438, 21.203], [16.114, -36.477, 18.334], [12.484, -34.392, 19.78], [12.486, -32.287, 21.203], [14.297, -33.344, 18.319], [10.667, -31.241, 19.776], [10.663, -29.144, 21.209], [12.476, -30.184, 18.323], [21.562, -43.826, 19.794], [21.563, -41.719, 21.206], [23.386, -42.785, 18.35], [19.747, -40.68, 19.762], [19.748, -38.59, 21.204], [21.57, -39.634, 18.318], [17.926, -37.536, 19.787], [17.926, -35.432, 21.21], [19.742, -36.488, 18.357], [16.114, -34.384, 19.773], [16.112, -32.287, 21.199], [17.944, -33.339, 18.337], [14.294, -31.243, 19.765], [14.292, -29.148, 21.207], [16.109, -30.191, 18.337], [12.477, -28.094, 19.781], [12.476, -25.99, 21.201], [14.304, -27.044, 18.357], [10.666, -24.95, 19.757], [10.662, -22.856, 21.198], [12.488, -23.898, 18.319], [21.564, -37.538, 19.779], [21.575, -35.437, 21.204], [23.379, -36.493, 18.321], [19.75, -34.386, 19.791], [19.75, -32.283, 21.21], [21.561, -33.343, 18.327], [17.932, -31.241, 19.773], [17.938, -29.148, 21.209], [19.747, -30.193, 18.315], [8.184, -18.855, 15.14], [5.016, -16.458, 15.124], [1.817, -14.118, 15.149], [-1.323, -11.784, 15.108], [8.651, -14.923, 15.14], [5.471, -12.576, 15.135], [2.304, -10.17, 15.137], [-0.91, -7.816, 15.106], [9.112, -10.966, 15.088], [5.893, -8.626, 15.124], [2.752, -6.266, 15.14], [-0.428, -3.902, 15.163], [9.545, -7.041, 15.15], [6.396, -4.679, 15.134], [3.185, -2.34, 15.093], [0.012, 0.043, 15.142], [9.526, -17.026, 13.768], [6.399, -14.651, 13.758], [3.193, -12.289, 13.799], [0.028, -9.921, 13.794], [10.023, -13.089, 13.793], [6.818, -10.73, 13.791], [3.642, -8.348, 13.745], [0.481, -5.989, 13.796], [10.469, -9.114, 13.771], [7.276, -6.797, 13.788], [4.13, -4.443, 13.782], [0.903, -2.063, 13.781], [9.109, -20.952, 13.794], [5.92, -18.561, 13.781], [2.731, -16.215, 13.795], [-0.43, -13.886, 13.756], [7.28, -16.744, 12.391], [4.105, -14.38, 12.442], [0.931, -12.018, 12.436], [10.47, -19.111, 12.433], [7.756, -12.804, 12.422], [4.557, -10.458, 12.425], [1.367, -8.076, 12.414], [10.925, -15.179, 12.44], [8.185, -8.882, 12.432], [5.023, -6.518, 12.401], [1.842, -4.159, 12.441], [11.362, -11.231, 12.426], [6.831, -20.675, 12.454], [3.649, -18.308, 12.433], [0.473, -15.973, 12.41], [10.016, -23.026, 12.405], [8.175, -18.879, 9.716], [4.996, -16.519, 9.716], [1.817, -14.159, 9.716], [-1.362, -11.799, 9.716], [8.629, -14.946, 9.716], [5.45, -12.586, 9.716], [2.271, -10.226, 9.716], [-0.908, -7.866, 9.716], [9.083, -11.013, 9.716], [5.904, -8.653, 9.716], [2.725, -6.293, 9.716], [-0.454, -3.933, 9.716], [9.537, -7.08, 9.716], [6.358, -4.72, 9.716], [3.179, -2.36, 9.716], [0.0, 0.0, 9.716], [9.537, -17.043, 8.376], [6.358, -14.684, 8.376], [3.179, -12.324, 8.376], [0.0, -9.964, 8.376], [9.991, -13.11, 8.376], [6.812, -10.75, 8.376], [3.633, -8.391, 8.376], [0.454, -6.031, 8.376], [10.446, -9.177, 8.376], [7.266, -6.817, 8.376], [4.087, -4.458, 8.376], [0.908, -2.098, 8.376], [9.083, -20.976, 8.376], [5.904, -18.617, 8.376], [2.725, -16.257, 8.376], [-0.454, -13.897, 8.376], [7.266, -16.781, 7.0], [4.087, -14.421, 7.0], [0.908, -12.062, 7.0], [10.446, -19.141, 7.0], [7.721, -12.848, 7.0], [4.542, -10.488, 7.0], [1.362, -8.128, 7.0], [10.9, -15.208, 7.0], [8.175, -8.915, 7.0], [4.996, -6.555, 7.0], [1.817, -4.195, 7.0], [11.354, -11.275, 7.0], [6.812, -20.714, 7.0], [3.633, -18.354, 7.0], [0.454, -15.995, 7.0], [9.991, -23.074, 7.0]]}, "structure_after_dft": {"cell_A": [[-1.817, -15.732, 0.0], [12.716, -9.439, 0.0], [0.0, 0.0, 28.21]], "symbols": ["Hf", "S", "S", "Hf", "S", "S", "Hf", "S", "S", "Hf", "S", "S", "Hf", "S", "S", "Hf", "S", "S", "Hf", "S", "S", "Hf", "S", "S", "Hf", "S", "S", "Hf", "S", "S", "Hf", "S", "S", "Hf", "S", "S", "Hf", "S", "S", "Hf", "S", "S", "Hf", "S", "S", "Hf", "S", "S", "Hf", "S", "S", "Hf", "S", "S", "Hf", "S", "S", "Te", "Te", "Te", "Te", "Te", "Te", "Te", "Te", "Te", "Te", "Te", "Te", "Te", "Te", "Te", "Te", "Rh", "Rh", "Rh", "Rh", "Rh", "Rh", "Rh", "Rh", "Rh", "Rh", "Rh", "Rh", "Rh", "Rh", "Rh", "Rh", "Te", "Te", "Te", "Te", "Te", "Te", "Te", "Te", "Te", "Te", "Te", "Te", "Te", "Te", "Te", "Te", "Te", "Te", "Te", "Te", "Te", "Te", "Te", "Te", "Te", "Te", "Te", "Te", "Te", "Te", "Te", "Te", "Rh", "Rh", "Rh", "Rh", "Rh", "Rh", "Rh", "Rh", "Rh", "Rh", "Rh", "Rh", "Rh", "Rh", "Rh", "Rh", "Te", "Te", "Te", "Te", "Te", "Te", "Te", "Te", "Te", "Te", "Te", "Te", "Te", "Te", "Te", "Te"], "positions_A": [[14.303, -43.826, 19.838], [14.308, -41.717, 21.252], [16.11, -42.788, 18.377], [12.486, -40.675, 19.814], [12.488, -38.58, 21.248], [14.307, -39.629, 18.36], [10.668, -37.534, 19.815], [10.673, -35.438, 21.249], [12.479, -36.49, 18.367], [19.75, -46.969, 19.804], [19.742, -44.873, 21.248], [21.564, -45.911, 18.382], [17.934, -43.825, 19.803], [17.939, -41.725, 21.233], [19.761, -42.776, 18.366], [16.12, -40.676, 19.807], [16.112, -38.581, 21.248], [17.927, -39.619, 18.362], [14.301, -37.531, 19.802], [14.302, -35.435, 21.244], [16.119, -36.477, 18.37], [12.488, -34.385, 19.813], [12.491, -32.285, 21.243], [14.304, -33.34, 18.36], [10.671, -31.235, 19.811], [10.667, -29.142, 21.255], [12.48, -30.179, 18.365], [21.567, -43.822, 19.83], [21.566, -41.716, 21.246], [23.388, -42.776, 18.387], [19.752, -40.677, 19.795], [19.751, -38.591, 21.244], [21.578, -39.627, 18.359], [17.932, -37.532, 19.823], [17.929, -35.429, 21.252], [19.748, -36.484, 18.393], [16.118, -34.383, 19.809], [16.117, -32.286, 21.239], [17.95, -33.336, 18.374], [14.301, -31.238, 19.803], [14.294, -29.148, 21.252], [16.114, -30.182, 18.376], [12.482, -28.09, 19.819], [12.479, -25.986, 21.241], [14.308, -27.042, 18.393], [10.669, -24.945, 19.794], [10.665, -22.854, 21.237], [12.493, -23.892, 18.358], [21.57, -37.534, 19.816], [21.581, -35.434, 21.245], [23.384, -36.493, 18.362], [19.754, -34.382, 19.829], [19.755, -32.279, 21.251], [21.562, -33.339, 18.364], [17.937, -31.239, 19.806], [17.944, -29.148, 21.252], [19.749, -30.19, 18.352], [8.176, -18.878, 15.052], [5.005, -16.483, 15.035], [1.812, -14.141, 15.064], [-1.337, -11.804, 15.022], [8.651, -14.94, 15.055], [5.465, -12.596, 15.054], [2.294, -10.189, 15.048], [-0.92, -7.847, 15.025], [9.1, -10.987, 15.007], [5.89, -8.648, 15.042], [2.748, -6.282, 15.061], [-0.439, -3.917, 15.089], [9.532, -7.062, 15.068], [6.387, -4.699, 15.048], [3.183, -2.356, 15.016], [0.002, 0.021, 15.06], [9.525, -17.043, 13.713], [6.391, -14.67, 13.708], [3.188, -12.31, 13.744], [0.015, -9.942, 13.728], [10.022, -13.101, 13.735], [6.81, -10.75, 13.727], [3.638, -8.364, 13.697], [0.47, -6.004, 13.748], [10.456, -9.134, 13.717], [7.267, -6.813, 13.73], [4.119, -4.455, 13.723], [0.895, -2.085, 13.73], [9.092, -20.977, 13.731], [5.912, -18.586, 13.72], [2.721, -16.235, 13.728], [-0.439, -13.905, 13.704], [7.273, -16.768, 12.327], [4.101, -14.404, 12.367], [0.922, -12.049, 12.362], [10.453, -19.138, 12.357], [7.747, -12.834, 12.352], [4.544, -10.477, 12.355], [1.362, -8.103, 12.35], [10.912, -15.201, 12.369], [8.175, -8.904, 12.358], [5.011, -6.541, 12.334], [1.829, -4.183, 12.371], [11.357, -11.248, 12.356], [6.817, -20.702, 12.372], [3.641, -18.334, 12.355], [0.459, -15.996, 12.342], [10.007, -23.057, 12.337], [8.175, -18.879, 9.748], [4.996, -16.519, 9.748], [1.817, -14.159, 9.748], [-1.362, -11.799, 9.748], [8.629, -14.946, 9.748], [5.45, -12.586, 9.748], [2.271, -10.226, 9.748], [-0.908, -7.866, 9.748], [9.083, -11.013, 9.748], [5.904, -8.653, 9.748], [2.725, -6.293, 9.748], [-0.454, -3.933, 9.748], [9.537, -7.08, 9.748], [6.358, -4.72, 9.748], [3.179, -2.36, 9.748], [0.0, 0.0, 9.748], [9.537, -17.043, 8.408], [6.358, -14.684, 8.408], [3.179, -12.324, 8.408], [0.0, -9.964, 8.408], [9.991, -13.11, 8.408], [6.812, -10.75, 8.408], [3.633, -8.391, 8.408], [0.454, -6.031, 8.408], [10.446, -9.177, 8.408], [7.266, -6.817, 8.408], [4.087, -4.458, 8.408], [0.908, -2.098, 8.408], [9.083, -20.976, 8.408], [5.904, -18.617, 8.408], [2.725, -16.257, 8.408], [-0.454, -13.897, 8.408], [7.266, -16.781, 7.037], [4.087, -14.421, 7.037], [0.908, -12.062, 7.037], [10.446, -19.141, 7.037], [7.721, -12.848, 7.037], [4.542, -10.488, 7.037], [1.362, -8.128, 7.037], [10.9, -15.208, 7.037], [8.175, -8.915, 7.037], [4.996, -6.555, 7.037], [1.817, -4.195, 7.037], [11.354, -11.275, 7.037], [6.812, -20.714, 7.037], [3.633, -18.354, 7.037], [0.454, -15.995, 7.037], [9.991, -23.074, 7.037]]}}, {"contact_thickness": "2 layers", "contact_strains": [-0.0354, -0.0354], "area_A2": 148.61, "weight": 0.219, "values": {"electron_barrier_eV": 0.384, "hole_barrier_eV": 1.669, "work_function_of_slab_underside_eV": 5.138, "vacuum_level_change_on_adding_sheet_eV": 0.132, "rigid_work_of_separation_J_per_m2": 0.257, "spacing_between_outer_planes_A": 3.476}, "largest_force_eV_per_A": 0.033, "structure_from_learned_potential": {"cell_A": [[-3.633, 12.586, 0.0], [-9.083, -9.439, 0.0], [0.0, 0.0, 28.974]], "symbols": ["Hf", "S", "S", "Hf", "S", "S", "Hf", "S", "S", "Hf", "S", "S", "Hf", "S", "S", "Hf", "S", "S", "Hf", "S", "S", "Hf", "S", "S", "Hf", "S", "S", "Hf", "S", "S", "Hf", "S", "S", "Hf", "S", "S", "Hf", "S", "S", "Te", "Te", "Te", "Te", "Te", "Te", "Te", "Te", "Te", "Te", "Te", "Te", "Rh", "Rh", "Rh", "Rh", "Rh", "Rh", "Rh", "Rh", "Rh", "Rh", "Rh", "Rh", "Te", "Te", "Te", "Te", "Te", "Te", "Te", "Te", "Te", "Te", "Te", "Te", "Te", "Te", "Te", "Te", "Te", "Te", "Te", "Te", "Te", "Te", "Te", "Te", "Rh", "Rh", "Rh", "Rh", "Rh", "Rh", "Rh", "Rh", "Rh", "Rh", "Rh", "Rh", "Te", "Te", "Te", "Te", "Te", "Te", "Te", "Te", "Te", "Te", "Te", "Te"], "positions_A": [[-15.333, -0.53, 20.505], [-15.334, 1.563, 21.94], [-13.499, 0.524, 19.088], [-17.148, 2.608, 20.509], [-17.139, 4.706, 21.938], [-15.325, 3.656, 19.062], [-18.96, 5.751, 20.519], [-18.964, 7.859, 21.937], [-17.152, 6.805, 19.061], [-13.511, 2.615, 20.523], [-13.514, 4.719, 21.939], [-11.68, 3.652, 19.083], [-15.331, 5.756, 20.499], [-15.341, 7.849, 21.942], [-13.516, 6.813, 19.064], [-17.149, 8.905, 20.511], [-17.166, 11.001, 21.951], [-15.334, 9.971, 19.093], [-11.697, 5.756, 20.508], [-11.693, 7.85, 21.94], [-9.88, 6.798, 19.052], [-13.521, 8.902, 20.529], [-13.518, 10.992, 21.974], [-11.717, 9.954, 19.089], [-15.334, 12.053, 20.555], [-15.335, 14.161, 21.97], [-13.513, 13.095, 19.125], [-8.06, 5.755, 20.5], [-8.065, 7.855, 21.927], [-6.242, 6.814, 19.055], [-9.885, 8.899, 20.502], [-9.868, 10.987, 21.948], [-8.071, 9.953, 19.054], [-11.698, 12.044, 20.552], [-11.684, 14.152, 21.968], [-9.893, 13.084, 19.086], [-13.508, 15.196, 20.546], [-13.506, 17.311, 21.945], [-11.692, 16.229, 19.08], [-0.038, -0.008, 15.714], [-1.782, 6.276, 15.708], [-2.721, 2.629, 15.735], [-3.632, -1.035, 15.743], [-4.537, -4.711, 15.774], [-4.541, 8.883, 15.728], [-5.449, 5.244, 15.748], [-6.358, 1.624, 15.714], [-7.235, -2.06, 15.725], [-8.17, -5.755, 15.746], [-9.12, 4.221, 15.736], [-10.0, 0.536, 15.685], [-2.151, 0.535, 14.212], [-3.921, 6.789, 14.234], [-4.824, 3.176, 14.218], [-5.735, -0.48, 14.229], [-6.645, -4.186, 14.257], [-6.672, 9.441, 14.255], [-7.573, 5.782, 14.261], [-8.486, 2.138, 14.227], [-9.361, -1.574, 14.224], [-10.275, -5.27, 14.217], [-11.239, 4.727, 14.235], [-12.144, 1.038, 14.223], [-5.174, 11.016, 12.759], [-3.302, 4.724, 12.738], [-4.247, 1.085, 12.73], [-5.148, -2.597, 12.78], [-9.695, 6.3, 12.785], [-6.051, 7.348, 12.785], [-6.96, 3.704, 12.766], [-7.868, 0.034, 12.769], [-8.76, -3.673, 12.767], [-9.702, -7.352, 12.731], [-10.622, 2.631, 12.77], [-11.498, -1.055, 12.77], [0.0, 0.0, 9.981], [-1.817, 6.293, 9.981], [-2.725, 2.622, 9.981], [-3.633, -1.049, 9.981], [-4.542, -4.72, 9.981], [-4.542, 8.915, 9.981], [-5.45, 5.244, 9.981], [-6.358, 1.573, 9.981], [-7.266, -2.098, 9.981], [-8.175, -5.768, 9.981], [-9.083, 4.195, 9.981], [-9.991, 0.524, 9.981], [-2.119, 0.524, 8.518], [-3.936, 6.817, 8.518], [-4.844, 3.146, 8.518], [-5.753, -0.524, 8.518], [-6.661, -4.195, 8.518], [-6.661, 9.439, 8.518], [-7.569, 5.768, 8.518], [-8.478, 2.098, 8.518], [-9.386, -1.573, 8.518], [-10.294, -5.244, 8.518], [-11.202, 4.72, 8.518], [-12.111, 1.049, 8.518], [-5.147, 11.013, 7.0], [-3.33, 4.72, 7.0], [-4.239, 1.049, 7.0], [-5.147, -2.622, 7.0], [-9.689, 6.293, 7.0], [-6.055, 7.342, 7.0], [-6.964, 3.671, 7.0], [-7.872, 0.0, 7.0], [-8.78, -3.671, 7.0], [-9.689, -7.342, 7.0], [-10.597, 2.622, 7.0], [-11.505, -1.049, 7.0]]}, "structure_after_dft": {"cell_A": [[-3.633, 12.586, 0.0], [-9.083, -9.439, 0.0], [0.0, 0.0, 28.974]], "symbols": ["Hf", "S", "S", "Hf", "S", "S", "Hf", "S", "S", "Hf", "S", "S", "Hf", "S", "S", "Hf", "S", "S", "Hf", "S", "S", "Hf", "S", "S", "Hf", "S", "S", "Hf", "S", "S", "Hf", "S", "S", "Hf", "S", "S", "Hf", "S", "S", "Te", "Te", "Te", "Te", "Te", "Te", "Te", "Te", "Te", "Te", "Te", "Te", "Rh", "Rh", "Rh", "Rh", "Rh", "Rh", "Rh", "Rh", "Rh", "Rh", "Rh", "Rh", "Te", "Te", "Te", "Te", "Te", "Te", "Te", "Te", "Te", "Te", "Te", "Te", "Te", "Te", "Te", "Te", "Te", "Te", "Te", "Te", "Te", "Te", "Te", "Te", "Rh", "Rh", "Rh", "Rh", "Rh", "Rh", "Rh", "Rh", "Rh", "Rh", "Rh", "Rh", "Te", "Te", "Te", "Te", "Te", "Te", "Te", "Te", "Te", "Te", "Te", "Te"], "positions_A": [[-15.336, -0.536, 20.553], [-15.337, 1.556, 22.0], [-13.498, 0.518, 19.148], [-17.15, 2.606, 20.563], [-17.139, 4.702, 22.0], [-15.326, 3.651, 19.121], [-18.962, 5.753, 20.578], [-18.968, 7.859, 21.997], [-17.158, 6.801, 19.12], [-13.516, 2.612, 20.578], [-13.517, 4.717, 21.998], [-11.679, 3.649, 19.144], [-15.333, 5.754, 20.552], [-15.347, 7.844, 22.002], [-13.518, 6.815, 19.123], [-17.152, 8.904, 20.56], [-17.175, 10.994, 22.013], [-15.335, 9.972, 19.154], [-11.697, 5.754, 20.559], [-11.695, 7.844, 22.004], [-9.884, 6.803, 19.107], [-13.521, 8.898, 20.588], [-13.522, 10.985, 22.045], [-11.717, 9.958, 19.154], [-15.336, 12.051, 20.619], [-15.341, 14.16, 22.039], [-13.514, 13.093, 19.191], [-8.064, 5.755, 20.548], [-8.065, 7.849, 21.989], [-6.25, 6.808, 19.104], [-9.885, 8.897, 20.56], [-9.866, 10.981, 22.017], [-8.073, 9.948, 19.113], [-11.7, 12.043, 20.619], [-11.683, 14.151, 22.039], [-9.899, 13.08, 19.15], [-13.511, 15.195, 20.61], [-13.508, 17.313, 22.008], [-11.699, 16.223, 19.14], [-0.046, -0.006, 15.648], [-1.787, 6.262, 15.642], [-2.721, 2.622, 15.671], [-3.628, -1.032, 15.672], [-4.537, -4.716, 15.697], [-4.541, 8.878, 15.656], [-5.443, 5.228, 15.674], [-6.35, 1.615, 15.646], [-7.233, -2.069, 15.653], [-8.18, -5.766, 15.675], [-9.121, 4.215, 15.666], [-10.0, 0.529, 15.62], [-2.148, 0.538, 14.121], [-3.924, 6.787, 14.147], [-4.818, 3.162, 14.127], [-5.732, -0.49, 14.141], [-6.651, -4.197, 14.175], [-6.671, 9.442, 14.17], [-7.569, 5.775, 14.178], [-8.48, 2.128, 14.144], [-9.367, -1.582, 14.141], [-10.284, -5.276, 14.127], [-11.236, 4.722, 14.147], [-12.141, 1.041, 14.14], [-5.173, 11.014, 12.703], [-3.306, 4.719, 12.676], [-4.247, 1.071, 12.665], [-5.154, -2.612, 12.724], [-9.691, 6.287, 12.73], [-6.052, 7.344, 12.73], [-6.952, 3.691, 12.712], [-7.869, 0.018, 12.718], [-8.766, -3.686, 12.712], [-9.697, -7.36, 12.67], [-10.613, 2.621, 12.716], [-11.501, -1.057, 12.718], [0.0, 0.0, 9.962], [-1.817, 6.293, 9.962], [-2.725, 2.622, 9.962], [-3.633, -1.049, 9.962], [-4.542, -4.72, 9.962], [-4.542, 8.915, 9.962], [-5.45, 5.244, 9.962], [-6.358, 1.573, 9.962], [-7.266, -2.098, 9.962], [-8.175, -5.768, 9.962], [-9.083, 4.195, 9.962], [-9.991, 0.524, 9.962], [-2.119, 0.524, 8.527], [-3.936, 6.817, 8.527], [-4.844, 3.146, 8.527], [-5.753, -0.524, 8.527], [-6.661, -4.195, 8.527], [-6.661, 9.439, 8.527], [-7.569, 5.768, 8.527], [-8.478, 2.098, 8.527], [-9.386, -1.573, 8.527], [-10.294, -5.244, 8.527], [-11.202, 4.72, 8.527], [-12.111, 1.049, 8.527], [-5.147, 11.013, 7.006], [-3.33, 4.72, 7.006], [-4.239, 1.049, 7.006], [-5.147, -2.622, 7.006], [-9.689, 6.293, 7.006], [-6.055, 7.342, 7.006], [-6.964, 3.671, 7.006], [-7.872, 0.0, 7.006], [-8.78, -3.671, 7.006], [-9.689, -7.342, 7.006], [-10.597, 2.622, 7.006], [-11.505, -1.049, 7.006]]}}], "run_times": ["starting structure from the learned potential PET-MAD, 2 runs (111 to 153 atoms): 39 to 41 s each on 16 vCPUs (AMD EPYC).", "r²SCAN+rVV10 relaxation in our DFT code, 2 runs (111 to 153 atoms): 415 to 1,245 s each on 60 vCPUs (AMD EPYC).", "r²SCAN+rVV10 single point in our DFT code, 2 runs (111 to 153 atoms): 240 to 245 s each on 60 vCPUs (AMD EPYC).", "r²SCAN+rVV10 single points on the whole and its two parts in our DFT code, 2 runs (111 to 153 atoms): 183 to 459 s each on 60 vCPUs (AMD EPYC)."]}